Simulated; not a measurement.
{"film": "Mo2N", "face": "β-Mo₂N(001)", "precursor": "Mo(PF3)6", "co_reactants": ["NH3"], "about": "A calculated cycle of thermal atomic layer deposition (ALD), in growth on one face of the film itself, so it says nothing of nucleation on another material. Its values are calculated, and use a measurement only where they say so. The precursor and the process may never have been tried, and volatility wasn't calculated. * marks an adsorbed species, (g) a gas and (s) a solid. Formulas show which atoms are joined, and no multiple bonds.", "caveat": "In rev-vdW-DF2's tests of this slab with Cl, CO and an adatom, a finer k-mesh than the energies' moved an energy of adsorption by up to 0.03 eV (1.3%), a wider cell (where the site was the same) by 0.01 eV (0.4%), and more held layers by 0.01 eV (0.6%), where the percentages are of those energies' mean size. In rev-vdW-DF2 3.5% of the bulk crystal's phonon modes are imaginary, down to 125i cm⁻¹, so it may distort, though this slab didn't. By that functional's static energies this ending would take up more N wherever the film is stable, so a lone fragment here binds to a face that would probably be partly covered. Vibrations are taken on a rigid slab, so by the reduced mass the stretch of a bond to one of its N, other than H's, can be a quarter or more too low. The film is taken to be this form of the crystal, though it may grow in another, or be amorphous.", "series": ["Thermal ALD on β-Mo₂N(001) with NH3, in which the metal's precursor changes", "Thermal ALD on β-Mo₂N(001) from Mo(PF3)6, in which the co-reactant changes", "Thermal ALD from Mo(PF3)6 and NH3, in which the film or its face changes"], "conditions": "Mo(PF3)6 at 10 Pa for 2 s, then NH3 at 100 Pa for 10 s, each followed by 5 s in vacuum.", "method": {"slab": "The slab was cut from the crystal at rev-vdW-DF2's lattice (a = 4.244, c = 7.987 Å), and is 10.3 Å thick, with its lowest 67% of atoms held and Mo and N outermost. In rev-vdW-DF2 it had the lowest surface energy of 12 endings with the film's own formula, of 8 low-index faces that aren't polar, each in its smallest cell.", "dft": "Plane-wave PAW DFT in our DFT code. Each adsorbed fragment and each step was calculated alone on a slab about 11 to 14 Å wide. Learned potentials proposed poses and paths, and rev-vdW-DF2 gave the structures and the adsorbates' harmonic vibrations. r²SCAN+rVV10, optB88-vdW and RPBE are single points on those. optB88-vdW is close kin to rev-vdW-DF2, so their agreement shows little. RPBE has no dispersion, and can leave a molecule unbound on those structures, which acts as a false barrier to its landing, so its kinetics means little for bulky precursors.", "network": "The steps were listed by rule: the loss of each ligand, the scissions of small fragments, chosen transfers of H and of ligands, and the ways to volatile products. A step outside that list may be faster. A metal complex or silane that any of our cycles doses is taken only in the pose in which it lands, even where a step makes it on the face. Some have a form that is lower by 0.2 to about 2 eV, so such a step can be far too slow. On a nitride the metal can also take one NH3, or a fragment of it, which may have fewer H as ligands leave. It keeps that while its other ligands leave in one assumed order. The metal and its N then join a nitride as at a kink, bare or with one adsorbed O, or in the further run with one halogen, and nitrides can grow in every run. No N bridges two adsorbed metal atoms, and the slab's own N can be bonded to, but leaves only by way of the solid. An amine or a hydrazine gives the metal N only by breaking on the face. For crowding, species with only N, H and the metal count as a co-reactant's, whichever reactant brought their N.", "rates": "Harmonic transition-state theory, on the adsorbates' own modes less a saddle's lowest, with those under 50 cm⁻¹ raised to that, and ideal gases with their full entropy. There's no tunnelling, and equivalent paths count once. Diffusion and a molecule's landing in its adsorbed state are assumed to have no barrier. An atom joins or leaves a solid, with no barrier, as a bare adatom. On a flat face a lone one usually lies well above the solid, so the last ligand may leave more easily at a real step or island. A metal atom can also do so with one of the face's O, as at a kink, and in a further run with one halogen. Either can give etching, which may or may not be real. Where DFT's layers of a compound film's own elements, or of Al or Zn, gather into islands, atoms also pass straight between those and the solids, which can speed etching as well as growth, though a step's values are a lone adatom's. Other atoms first have to leave theirs.", "simulation": "Our own mean-field rate equations, with 15 sites a nm² and nothing fitted to measurements, ran from the clean face for up to 100 cycles. Residues can go on building up for thousands, so even a growth that isn't marked as still changing may later fall, or stop. By-products never return, one with a metal, Si or B but no C or H leaves no faster than its vapour pressure in that functional allows (where it isn't also a reactant, and the calculated solids and 100 Pa of O2 can make it up; RPBE's is often many powers of ten above the others', and can give false etching), and the face keeps its structure. In a cycle, residues stay on top and block the face, and a solid that their chemical potentials favour is only noted. The precursor was also run by itself, on the steps that all its cycles on this face share, and once more with its metal's carbides, nitrides, oxides and phosphides free to grow and one atomic layer of the film within reach. Any carbon of its own can also become graphite, with no barrier, in a third such run, and in no other. In those three its own O, and its N except on a nitride, are crowded as its other fragments are. No other solid has a surface of its own, so the model can miss the growth of an oxide that ends a real window. The cycles ended sooner only where they repeated exactly, or were very slow to integrate. Any others are marked as still changing if their deposit varied by over 5% plus 0.005 atoms a nm² in the last 30, unless they swing. A swing's mean can depend on the time steps. The metal and each calculated compound of the film's two elements can grow, with no barrier to nucleation or to mixing, though a bare metal atom reaches a compound only through its pure solid, and one atomic layer of the earlier film can react in each cycle, or in the whole of a reactant's run by itself. Many windows rest on that depth. Bare foreign adatoms that are under 1e-20 a site name no solid, unless the face also holds islands of them, or bare carbon chains.", "crowding": "A fragment's binding weakens as in DFT's layers of it, or of one with the same two or more atoms other than H, and steeply beyond the densest, which a small cell can make too sharp for a large ligand. Any other, and NH3, is raised by the layer's spreading pressure times its van der Waals footprint, and if it's volatile by at most its binding. Any attraction in DFT's layers is left out, unless single atoms gather into islands. A gas with a calculated vapour pressure counts as volatile above 1e-4 Pa, a sharp switch that can itself start or stop the growth. Only this cycle's own layers lend their curves, so another cycle on this face may crowd the same fragment differently. A molecule that may lie on top of the layer takes almost no room, so one that evaporates slowly can pile up past a layer. A metal complex's saddle is raised as its reactants are, and any other by the mean of its two sides. There are no hydrogen bonds between unlike species, so NH3 and H2O are hindered too much. In 5678 of our rev-vdW-DF2 calculations of a fragment or a saddle in a layer of another, made after this rule was chosen, the mean rise was 0.52 eV, and 0.80 eV by this rule, whose mean error was 0.50 eV (77% of the rises' mean size). 40% of those layers were of O, CO, Cl or F, and 75% on pure metals. A full layer can jam, since a step's products need their whole size in it, which can give a false lack of growth. Growth can be very sensitive to those sizes: making one residue 7% smaller cut one cycle's a hundredfold, and giving fragments that differ only in H their own sizes, in place of one, moved some onsets by over 200 K, in several functionals alike. The model also assumes that H crowds only H, that bare metal atoms crowd only each other, that a co-reactant's own O, N, halogen, Si, B, Al or Zn species crowd only each other (but for O beside a halide or oxide precursor), and that all the rest crowd each other. In DFT's layers those groups do crowd each other. The assumption stands in for a real layer's defects and for reactions on top of it, so the groups' amounts can add up to more than a real face holds. One further run has a single group."}, "checks_against_measurements": ["This model missed our pass mark against published processes (70% of each outcome right, and temperatures within 50 K, better than guessing their median and 75% in order). So did an earlier version, whose cases guided its changes. It ran at its own doses, on flat faces, and is fitted to no case, but wasn't built blind to any. Growth counted, self-limited or not, at any temperature that the paper tried, unless one foreign solid stayed favoured. The figures are rev-vdW-DF2's. Its new cases are too few for a pass. Of 6 processes that grew the metal, it grew it in 3, but all of those are just old cases with one more dose. In 6 that grew an oxide or a nitride, it grew no metal, but nothing else either. For 7 precursors, its temperatures of decomposition were a mean 219 K from the published ones (42% of the absolute temperature; +162 K with its sign), or 120 K (23%; +40 K) if their carbon can become graphite, against 85 K for guessing their median. Many of the published ones are only upper bounds, and one is disputed. On the old cases, which are no test of the changes, it grew the metal in 19 of the 24 that did (RPBE in 4, and rev-vdW-DF2 in 2 if every adsorbate crowds every other), and wrongly in 3 of the 11 that didn't. It was off by 78 K (16%; +58 K) in 18 lowest reported temperatures of growth, against 47 K for guessing, and by 267 K (50%; +255 K) in 8 of decomposition, or 126 K (24%; +37 K) with graphite, against 86 K. Temperatures outside 50 to 650 °C count as those ends, and without graphite 9 of the 15 precursors didn't decompose below 650 °C. Most of the processes that grew the metal burn the ligands of Ru, Rh or Ir, and none confirms the model's growth from a chloride, or of a silicide or an aluminide.", "The model also missed our pass mark on published processes for Co, Cu, Ni, Pt, W and four nitrides, with no silicide or aluminide among them. They were listed beforehand, but the model was then changed after runs on closely related cycles, and a few weren't calculated. In rev-vdW-DF2 it grew the metal in 13 of 15 that did (7 if every adsorbate crowds every other, and 4 in RPBE), though two of those were only a Cu precursor's own decomposition. The count stayed at 13 until more of nitrogen's steps were added, which made it 14, but that came after these results had been seen, so the gain is no test. It grew the metal in just 2 of 12 more that had been set aside as poorer tests. It grew a conducting nitride in 2 of 10 that did, and only from 450 °C. Of 28 that gave an oxide, another nitride or nothing, it wrongly grew the conductor in 11 (4 with that crowding), and nothing in 14. With O₂ or O₃ as the only co-reactant, all 12 processes of Co, Cu, Ni and W really gave oxides, but it gave the metal in 7. It was off by a mean 122 K (23% of the absolute temperature; +89 K with its sign) in 11 lowest reported temperatures of growth, most of all on the nitrides, against 79 K for guessing their median. In 11 temperatures of decomposition, many only bounds and none on Cu or Ni, it was off by 264 K (51%; +264 K), or 135 K (26%; +84 K) with graphite, against 66 K. Those figures count as 650 °C the 2 that didn't grow below that, and the 7 that didn't decompose (1 with graphite).", "Against the tabulated enthalpies of 26 whole reactions of 12 precursors (halides, carbonyls and RuO₄), for each molecule of precursor, the mean absolute error was 1.57 eV (47% of the mean size) in rev-vdW-DF2, 1.59 (47%) in r²SCAN+rVV10, 1.94 (57%) in optB88-vdW and 1.76 (52%) in RPBE. Every one was too far uphill in every method, so the methods' spread doesn't show this error. VASP repeated three of them in all but RPBE, and was a further 0.05 to 0.36 eV uphill (2% to 13% of the error). In rev-vdW-DF2, 93 differences between them of over 0.3 eV (5.1 on average) were 15% off, and 95% had the right sign. So rev-vdW-DF2 missed our pass mark (0.5 eV and 15%). For 3 that burn two precursors' ligands, the mean absolute error was 5.53 eV (8.9% of the mean size) in rev-vdW-DF2, 4.46 (7.1%) in r²SCAN+rVV10, 5.67 (9.1%) in optB88-vdW and 4.88 (7.8%) in RPBE. So rev-vdW-DF2 missed our pass mark (the same).", "Against 15 barriers of small molecules on Ru, Rh, Ir and NiAl, derived from measurements (three are those of functionals that match molecular beams, one of them RPBE), the mean absolute error was 0.41 eV (46% of the mean size) in rev-vdW-DF2, 0.50 (55%) in r²SCAN+rVV10, 0.35 (39%) in optB88-vdW and 0.16 (18%) in RPBE. On average rev-vdW-DF2 put the 7 from the gas 0.56 eV (77%) too low, the 5 splittings on the surface 0.29 eV (31%) too low and the 3 recombinations 0.28 eV (22%) too high. In rev-vdW-DF2, 29 differences between them of over 0.2 eV (0.87 on average) were 58% off, and 86% had the right sign. So rev-vdW-DF2 missed our pass mark (0.2 eV and 25%, with differences under 50% off and 85% right in sign). RPBE met it. Trends between faces are barely tested. No measured case had a halogen, a precursor or a large ligand, or was on Mo or a silicide.", "Against 9 binding energies of H, O and small molecules on Ru, Rh and Ir, derived from measurements, the mean absolute error was 0.33 eV (29% of the mean size) in rev-vdW-DF2, 0.49 (43%) in r²SCAN+rVV10, 0.33 (29%) in optB88-vdW and 0.29 (25%) in RPBE. In rev-vdW-DF2, all of them were too strong. RPBE's error is mostly that of NH₃ and two alkanes, which it binds too weakly or not at all. In rev-vdW-DF2, 7 differences between them of over 0.2 eV (0.61 on average) were 25% off, and 100% had the right sign. So rev-vdW-DF2 missed our pass mark (0.2 eV and 25%, with differences under 50% off and 85% right in sign). Trends between faces are barely tested. No measured case had a halogen, a precursor or a large ligand, or was on Mo or a compound."], "this_network": {"fragments": 61, "steps": {"with a saddle": 80, "with no saddle on their lowest proposed path": 7, "with an estimated top": 22, "dropped, since a fragment of theirs falls apart by itself": 3}, "layers": 9}, "how_steps_are_given": "Each functional's list is the reaction energy and the barrier (electronic, in eV), and log10 of the rate constant per second at 200, 300 and 400 °C. All are for the bare face, and count from reactants that lie apart, so crowding changes them. A rate is the constant times each reactant's coverage, and a landing's is for one site at its dose's pressure. The bonds and the prefactor are rev-vdW-DF2's, and the prefactor goes with the electronic barrier at 300 °C. The lists of fastest steps rank only scissions, chosen transfers and desorption, and not additions or most other reverse steps, which may be faster.", "cycle": {"simulation": "rev-vdW-DF2's at 400 °C", "outcome": "no growth of Mo2N", "route": "A closed route for one unit of film, which doesn't run at any useful rate. It's pieced together from the commonest steps in any of that simulation's cycles, with a preference for taking up a co-reactant and for ordinary by-products.", "net": {"reaction": "2 Mo(PF3)6(g) + NH3(g) → Mo2N(s) + 23/2 PF3(g) + 1/2 PH3(g) + 3/2 HF(g)", "electronic energy, and free energy at 200, 300 and 400 °C with each gas at 1 bar, in eV": {"rev-vdW-DF2": [6.52, -2.88, -4.62, -6.33], "r²SCAN+rVV10": [9.32, -0.07, -1.82, -3.53], "optB88-vdW": [6.73, -2.67, -4.41, -6.12], "RPBE": [4.56, -4.83, -6.57, -8.28]}, "agreement": "The functionals agree on the sign at 300 °C, where they differ by up to 4.75 eV, or 109% of its mean size."}, "doses": [{"dose": "Mo(PF3)6", "sum": "2 Mo(PF3)6(g) + N* → Mo2N(s) + 23/2 PF3(g) + 3/2 F* + 1/2 P*", "steps": [{"step": "Mo(PF3)6(g) → Mo(PF3)6*", "times": "2", "rev-vdW-DF2": [0.0, 3.5, 3.5, 3.2], "r²SCAN+rVV10": [-0.91, 0.0, 3.5, 3.5, 3.4], "optB88-vdW": [-0.82, 0.0, 3.5, 3.5, 3.4], "RPBE": [0.47, 0.47, -6.6, -5.5, -4.7]}, {"step": "Mo(PF3)6* → Mo(PF3)5* + PF3*", "times": "2", "note": "Its top isn't a converged saddle, but is held where a learned potential's was. In DFT further bonds parted beyond its top.", "rev-vdW-DF2": [-2.42, 0.82, 3.6, 5.1, 6.1], "r²SCAN+rVV10": [-2.92, 0.64, 5.5, 6.6, 7.4], "optB88-vdW": [-2.41, 0.66, 5.3, 6.4, 7.2], "RPBE": [-0.69, 1.93, -8.2, -4.7, -2.3], "log10_prefactor": 12.3}, {"step": "Mo(PF3)5* → Mo(PF3)4* + PF3*", "times": "2", "note": "Its top isn't a converged saddle, but is held where a learned potential's was.", "rev-vdW-DF2": [-1.33, 6.1, 7.2, 8.0], "r²SCAN+rVV10": [-1.3, 0.52, 6.7, 7.7, 8.3], "optB88-vdW": [-1.18, 0.6, 5.9, 7.0, 7.8], "RPBE": [-1.31, 0.88, 2.9, 4.6, 5.7], "log10_prefactor": 12.3}, {"step": "Mo(PF3)4* → Mo(PF3)3* + PF3*", "times": "2", "rev-vdW-DF2": [-0.03, 0.08, 12.6, 12.7, 12.8], "r²SCAN+rVV10": [0.03, 0.11, 12.3, 12.4, 12.5], "optB88-vdW": [-0.02, 0.08, 12.5, 12.6, 12.7], "RPBE": [-0.22, 0.28, 10.5, 10.9, 11.3], "bonds_at_the_saddle": "Mo–P 2.81 Å", "log10_prefactor": 13.4}, {"step": "Mo(PF3)3* → Mo(PF3)2* + PF3*", "times": "2", "note": "In DFT further bonds parted beyond its top.", "rev-vdW-DF2": [-0.15, 0.32, 9.2, 9.8, 10.2], "r²SCAN+rVV10": [-0.21, 0.33, 9.2, 9.7, 10.1], "optB88-vdW": [-0.12, 0.36, 8.8, 9.4, 9.9], "RPBE": [0.61, 0.71, 5.1, 6.4, 7.3], "bonds_at_the_saddle": "Mo–P 3.85 Å", "log10_prefactor": 12.6}, {"step": "Mo(PF3)2* → Mo(PF3)* + PF3*", "times": "2", "note": "Its lowest proposed path had no saddle. Any further barrier is the height of a pose on that path over the lowest one.", "rev-vdW-DF2": [0.4, 0.78, 4.8, 6.2, 7.3], "r²SCAN+rVV10": [0.55, 0.93, 3.2, 4.9, 6.1], "optB88-vdW": [0.45, 0.78, 4.8, 6.3, 7.3], "RPBE": [0.19, 0.59, 6.8, 7.9, 8.7], "log10_prefactor": 13.1}, {"step": "Mo(PF3)* → Mo* + PF3*", "times": "2", "note": "In DFT further bonds parted beyond its top.", "rev-vdW-DF2": [0.26, 0.26, 10.3, 10.6, 10.8], "r²SCAN+rVV10": [0.39, 0.39, 9.0, 9.8, 10.4], "optB88-vdW": [0.27, 0.27, 10.1, 10.4, 10.6], "RPBE": [0.28, 0.36, 8.3, 8.9, 9.4], "bonds_at_the_saddle": "Mo–P 3.66 Å", "log10_prefactor": 12.9}, {"step": "PF3* → PF2* + F*", "times": "1/2", "note": "Its lowest proposed path had no saddle. Any further barrier is the height of a pose on that path over the lowest one. In DFT further bonds parted beyond its top.", "rev-vdW-DF2": [-1.03, 0.0, 13.0, 13.1, 13.1], "r²SCAN+rVV10": [-1.08, 0.0, 13.0, 13.1, 13.1], "optB88-vdW": [-1.06, 0.0, 13.0, 13.1, 13.1], "RPBE": [-0.96, 0.0, 13.0, 13.1, 13.1], "log10_prefactor": 13.1}, {"step": "PF3* → PF3(g)", "times": "23/2", "rev-vdW-DF2": [1.49, 1.49, 1.4, 4.0, 5.8], "r²SCAN+rVV10": [1.83, 1.83, -2.2, 1.0, 3.2], "optB88-vdW": [1.49, 1.49, 1.4, 4.0, 5.8], "RPBE": [0.78, 0.78, 9.0, 10.3, 11.1], "log10_prefactor": 17.1}, {"step": "PF2* → PF* + F*", "times": "1/2", "note": "Its lowest proposed path had no saddle. Any further barrier is the height of a pose on that path over the lowest one.", "rev-vdW-DF2": [-1.73, 0.0, 13.0, 13.1, 13.1], "r²SCAN+rVV10": [-1.79, 0.0, 13.0, 13.1, 13.1], "optB88-vdW": [-1.71, 0.0, 13.0, 13.1, 13.1], "RPBE": [-1.77, 0.0, 13.0, 13.1, 13.1], "log10_prefactor": 13.1}, {"step": "PF* → F* + P*", "times": "1/2", "rev-vdW-DF2": [-1.17, 0.41, 8.1, 8.9, 9.4], "r²SCAN+rVV10": [-1.37, 0.4, 8.3, 9.0, 9.5], "optB88-vdW": [-1.24, 0.4, 8.3, 9.0, 9.5], "RPBE": [-1.14, 0.45, 7.8, 8.6, 9.2], "bonds_at_the_saddle": "F–P 1.75 Å", "log10_prefactor": 12.5}, {"step": "Mo* → Mo(s)", "times": "2", "reaction_energy_eV": {"rev-vdW-DF2": -2.04, "r²SCAN+rVV10": -2.27, "optB88-vdW": -1.96, "RPBE": -2.14}}, {"step": "2 Mo(s) + N* → Mo2N(s)", "reaction_energy_eV": {"rev-vdW-DF2": 0.17, "r²SCAN+rVV10": 0.2, "optB88-vdW": 0.15, "RPBE": 0.36}}]}, {"dose": "NH3", "sum": "NH3(g) + 3/2 F* + 1/2 P* → 1/2 PH3(g) + 3/2 HF(g) + N*", "steps": [{"step": "NH3(g) → NH3*", "rev-vdW-DF2": [-1.28, 0.0, 5.3, 5.2, 5.2], "r²SCAN+rVV10": [-1.35, 0.0, 5.3, 5.2, 5.2], "optB88-vdW": [-1.3, 0.0, 5.3, 5.2, 5.2], "RPBE": [-0.73, 0.0, 5.3, 5.2, 5.2]}, {"step": "NH3* → NH2* + H*", "rev-vdW-DF2": [-0.25, 1.12, 2.8, 4.5, 5.7], "r²SCAN+rVV10": [-0.26, 1.17, 2.3, 4.1, 5.3], "optB88-vdW": [-0.2, 1.15, 2.4, 4.2, 5.4], "RPBE": [-0.05, 1.24, 1.5, 3.4, 4.8], "bonds_at_the_saddle": "N–H 1.48 Å", "log10_prefactor": 14.3}, {"step": "NH2* → NH* + H*", "rev-vdW-DF2": [-0.28, 1.1, 2.9, 4.7, 6.0], "r²SCAN+rVV10": [-0.14, 1.23, 1.5, 3.5, 5.0], "optB88-vdW": [-0.21, 1.15, 2.4, 4.3, 5.6], "RPBE": [-0.09, 1.25, 1.4, 3.4, 4.9], "bonds_at_the_saddle": "N–H 1.34 Å", "log10_prefactor": 14.4}, {"step": "NH* → H* + N*", "rev-vdW-DF2": [-0.07, 1.09, 2.9, 4.7, 6.0], "r²SCAN+rVV10": [-0.04, 1.09, 2.9, 4.7, 5.9], "optB88-vdW": [-0.01, 1.12, 2.5, 4.4, 5.7], "RPBE": [0.01, 1.11, 2.6, 4.5, 5.8], "bonds_at_the_saddle": "N–H 1.45 Å", "log10_prefactor": 14.3}, {"step": "F* + H* → HF*", "times": "3/2", "rev-vdW-DF2": [1.42, 1.48, -2.5, 0.4, 2.3], "r²SCAN+rVV10": [1.52, 1.58, -3.5, -0.4, 1.6], "optB88-vdW": [1.44, 1.52, -2.7, 0.2, 2.1], "RPBE": [1.35, 1.49, -2.3, 0.4, 2.3], "bonds_at_the_saddle": "F–H 1.16 Å", "log10_prefactor": 13.5}, {"step": "HF* → HF(g)", "times": "3/2", "rev-vdW-DF2": [0.49, 0.49, 9.5, 10.4, 11.0], "r²SCAN+rVV10": [0.6, 0.6, 8.4, 9.5, 10.2], "optB88-vdW": [0.5, 0.5, 9.5, 10.4, 10.9], "RPBE": [0.15, 0.15, 13.0, 13.1, 13.1], "log10_prefactor": 14.7}, {"step": "H* + P* → PH*", "times": "1/2", "rev-vdW-DF2": [0.55, 0.85, 3.5, 5.2, 6.4], "r²SCAN+rVV10": [0.56, 0.84, 3.6, 5.3, 6.4], "optB88-vdW": [0.49, 0.8, 4.1, 5.7, 6.8], "RPBE": [0.46, 0.77, 4.4, 5.9, 7.0], "bonds_at_the_saddle": "P–H 1.47 Å", "log10_prefactor": 12.7}, {"step": "PH* + H* → PH2*", "times": "1/2", "rev-vdW-DF2": [1.21, 1.24, -1.0, 1.4, 3.1], "r²SCAN+rVV10": [1.17, 1.2, -0.6, 1.8, 3.4], "optB88-vdW": [1.06, 1.12, 0.2, 2.4, 4.0], "RPBE": [1.0, 1.1, 0.5, 2.6, 4.2], "bonds_at_the_saddle": "P–H 1.45 Å", "log10_prefactor": 12.3}, {"step": "PH2* + H* → PH3*", "times": "1/2", "rev-vdW-DF2": [0.91, 1.02, 0.9, 2.9, 4.4], "r²SCAN+rVV10": [0.98, 1.08, 0.3, 2.5, 4.0], "optB88-vdW": [0.83, 0.95, 1.6, 3.6, 4.9], "RPBE": [0.74, 0.91, 2.0, 3.9, 5.2], "bonds_at_the_saddle": "P–H 1.45 Å", "log10_prefactor": 11.9}, {"step": "PH3* → PH3(g)", "times": "1/2", "rev-vdW-DF2": [1.27, 1.27, 2.7, 4.8, 6.3], "r²SCAN+rVV10": [1.37, 1.37, 1.6, 3.9, 5.6], "optB88-vdW": [1.26, 1.26, 2.8, 4.9, 6.4], "RPBE": [0.69, 0.69, 8.8, 9.9, 10.6], "log10_prefactor": 16.0}]}]}, "competing_reactions": {"fastest_steps_of_each_reactant_and_ligand": {"Mo(PF3)6*": [{"step": "Mo(PF3)6* → Mo(PF3)6(g)", "rev-vdW-DF2": [12.0, 12.8, 13.1], "r²SCAN+rVV10": [0.91, 0.91, 8.5, 10.0, 11.0], "optB88-vdW": [0.82, 0.82, 9.4, 10.7, 11.6], "RPBE": [-0.47, 0.0, 13.0, 13.1, 13.1], "log10_prefactor": 17.9}, {"step": "Mo(PF3)6* → Mo(PF3)5* + PF3*", "values": "as above"}], "NH3*": [{"step": "NH3* + NH* → 2 NH2*", "rev-vdW-DF2": [0.03, 0.74, 5.2, 6.3, 7.1], "r²SCAN+rVV10": [-0.11, 0.61, 6.5, 7.4, 8.0], "optB88-vdW": [0.01, 0.73, 5.3, 6.4, 7.2], "RPBE": [0.04, 0.69, 5.6, 6.7, 7.4], "bonds_at_the_saddle": "N–H 1.39 Å, N–H 1.22 Å", "log10_prefactor": 12.8}, {"step": "NH3* + N* → NH2* + NH*", "rev-vdW-DF2": [-0.19, 0.85, 4.3, 5.6, 6.5], "r²SCAN+rVV10": [-0.21, 0.8, 4.8, 6.0, 6.9], "optB88-vdW": [-0.2, 0.87, 4.0, 5.3, 6.3], "RPBE": [-0.06, 0.88, 3.9, 5.3, 6.2], "bonds_at_the_saddle": "N–H 1.20 Å, N–H 1.45 Å", "log10_prefactor": 13.0}, {"step": "NH3* → NH3(g)", "rev-vdW-DF2": [1.28, 1.28, 2.6, 4.8, 6.3], "r²SCAN+rVV10": [1.35, 1.35, 1.9, 4.2, 5.7], "optB88-vdW": [1.3, 1.3, 2.5, 4.7, 6.2], "RPBE": [0.73, 0.73, 8.5, 9.7, 10.4], "log10_prefactor": 16.1}, {"step": "NH3* → NH2* + H*", "values": "as above"}], "PF3*": [{"step": "PF3* → PF2* + F*", "values": "as above"}, {"step": "PF3* → PF3(g)", "values": "as above"}]}, "the_precursor_alone": {"about": "One dose and purge of the precursor on the clean face at 400 °C, in rev-vdW-DF2's simulation.", "gases_given_off_less_taken_up_per_nm2": {}, "left_on_each_nm2": {"N*": 5.0, "F*": 0.065}}, "by_thermodynamics": {"about": "Each reactant's most favourable overall reaction by itself or with the film, whatever its rate, among the calculated solids and this network's gases, by rev-vdW-DF2's free energy at 300 °C.", "Mo(PF3)6": {"reaction": "Mo(PF3)6(g) → 5/18 Mo3P(s) + 1/6 MoF5(s) + 103/18 PF3(g)", "electronic energy, and free energy at 200, 300 and 400 °C with each gas at 1 bar, in eV": {"rev-vdW-DF2": [2.72, -1.5, -2.29, -3.07], "r²SCAN+rVV10": [3.95, -0.27, -1.06, -1.84], "optB88-vdW": [2.8, -1.42, -2.21, -2.99], "RPBE": [1.64, -2.57, -3.37, -4.15]}, "agreement": "The functionals agree on the sign at 300 °C, where they differ by up to 2.31 eV, or 103% of its mean size."}, "NH3": {"reaction": "Mo2N(s) + NH3(g) → 2 MoN(s) + 3/2 H2(g)", "electronic energy, and free energy at 200, 300 and 400 °C with each gas at 1 bar, in eV": {"rev-vdW-DF2": [-0.3, -0.66, -0.67, -0.69], "r²SCAN+rVV10": [-0.24, -0.6, -0.61, -0.63], "optB88-vdW": [-0.39, -0.75, -0.76, -0.78], "RPBE": [0.36, 0.0, -0.01, -0.03]}, "agreement": "The functionals agree on the sign at 300 °C, where they differ by up to 0.75 eV, or 146% of its mean size."}}, "decomposition_in_the_gas": {"method": "Single points in Gaussian bases in our DFT code, on PBE0-D3(BJ) structures, for the single steps that a search with the learned potential OrbMol-v2 found likeliest. Saddles have transition-state theory's rates, and bonds that break without one a ceiling, from rejoining at every collision. The rates are for 10 Pa of the vapour in 100 Pa of N2, and are forward ones alone, so less is lost where the products rejoin. Surfaces, chains and routes of several steps aren't counted, and can be far faster. Against 5 measured rates of silanes' and aluminium alkyls' eliminations at high pressure, the rates were off by a mean factor of 18.1 in ωB97M-V, 19.8 in PBE0-D3(BJ) and 86.0 in r²SCAN-D4. As free-energy barriers, in ωB97M-V, 8 differences between them of over 0.2 eV (0.68 on average) were 29% off, and 100% had the right sign. So ωB97M-V missed our pass mark (tenfold, with differences under 50% off and 85% right in sign). No transition metal's rate was checked, nor the slowing at low pressure. These rates aren't in the simulation.", "Mo(PF3)6": {"fastest_at_400_°C": "Mo(PF3)6 → Mo(PF3)5 + PF3", "log10 of a ceiling on the calculated channels' forward rate per second at 200, 300 and 400 °C": {"ωB97M-V": [0.9, 4.5, 6.5], "PBE0-D3(BJ)": [0.1, 3.7, 6.2], "r²SCAN-D4": [0.7, 4.3, 6.5], "ωB97M(2)": [-0.1, 3.6, 6.1]}}, "NH3": {"fastest_at_400_°C": "NH3 → NH2 + H", "log10 of a ceiling on the calculated channels' forward rate per second at 200, 300 and 400 °C": {"ωB97M-V": [-38.2, -29.6, -23.6], "PBE0-D3(BJ)": [-36.8, -28.6, -22.7], "r²SCAN-D4": [-36.3, -28.1, -22.3], "ωB97M(2)": [-38.4, -29.8, -23.8], "CCSD(T)": [-37.9, -29.4, -23.5]}}}}, "simulated_growth": {"about": "Simulated every 25 °C. Growth is the metal's atoms a nm² in the last cycle, and counts from 0.15. It's unlimited, as in chemical vapour deposition, if it's over 30 or if a dose of the precursor by itself still deposits over a quarter as much after 200 to 1,900 s of it, on the shared steps, which lack any traps or routes that this cycle's add. That deposit may then still be changing, by tenfold or more. What one reactant deposits otherwise is named at about that share, and etching is a net loss of the metal. Such rates assume an endless supply of gas. Self-limited growth needn't be saturated, since the cycle may clear the residues that stop a reactant by itself. A window is where growth is self-limited, the metal's share of the deposit is within 9 at.% of the film's, the precursor doesn't go on depositing with its residues, and no foreign solid is named. One is named only if it's favoured at the end of every dose (in unlimited growth, of the precursor's), among the elements and the incomplete set of compounds, nearly all binary, that were calculated. The face also has to hold over one atom a nm² of each of its foreign elements, even if only in whole ligands, so a solid may be favoured within a window too. Of several, the one that gains most for each of its atoms is named, though another may be more stable. All four functionals put every checked deposition from a halide, a carbonyl or RuO4 too far uphill, by about half of its enthalpy's mean size, so a lack of growth, or etching, may be false even where they agree.", "doubt": "On a nitride the model has only some of the states through which a real cycle may run, and the metal has to lose its halogens and organic ligands before it joins the film. That can decide the outcome, so a lack of growth may be false. Near or below the simulated amounts of N*, DFT's layers rebuild the face or react, so their saturation is unsure, and a real face may go on reacting.", "rev-vdW-DF2": {"outcomes": {"50 to 650 °C": "no growth of Mo2N"}, "°C": [100, 150, 200, 250, 300, 350, 400], "Mo in a cycle": [0, 0, 0, 0, 0, 0, 0], "N in a cycle": [0, 0, 0, 0, 0, 0, 0], "Mo from the precursor alone": [0, 0, 0, 0, 0, 0, 0], "still_changing_in_the_last_cycle": "50 °C", "at_400_°C_where_the_cycles_give_no_growth": {"left_on_each_nm2": {"N*": 11, "F*": 1.3, "P*": 0.44}, "most_limiting_step": "None was found within a few cycles, but making HF* → HF(g) ten times faster both ways helps later. Over the last 20 of 200 more cycles the mean growth is 0.00013 with that haste, and 6.1e-05 without. No other step was followed so long."}}, "r²SCAN+rVV10": {"outcomes": {"50 to 650 °C": "no growth of Mo2N"}, "°C": [100, 150, 200, 250, 300, 350, 400], "Mo in a cycle": [0, 0, 0, 0, 0, 0, 0], "N in a cycle": [0, 0, 0, 0, 0, 0, 0], "Mo from the precursor alone": [0, 0, 0, 0, 0, 0, 0], "still_changing_in_the_last_cycle": "75 °C", "at_400_°C_where_the_cycles_give_no_growth": {"left_on_each_nm2": {"N*": 11, "F*": 3.5, "P*": 1.2}, "most_limiting_step": "The face is still slowly filling with F and P, of which the doses remove less than they bring."}}, "optB88-vdW": {"outcomes": {"50 to 650 °C": "no growth of Mo2N"}, "°C": [100, 150, 200, 250, 300, 350, 400], "Mo in a cycle": [0, 0, 0, 0, 0, 0, 0], "N in a cycle": [0, 0, 0, 0, 0, 0, 0], "Mo from the precursor alone": [0, 0, 0, 0, 0, 0, 0], "at_400_°C_where_the_cycles_give_no_growth": {"left_on_each_nm2": {"N*": 11, "F*": 3.2, "P*": 1.1}, "most_limiting_step": "The face is still slowly filling with F and P, of which the doses remove less than they bring."}}, "RPBE": {"outcomes": {"50 to 650 °C": "no growth of Mo2N"}, "°C": [100, 150, 200, 250, 300, 350, 400], "Mo in a cycle": [0, 0, 0, 0, 0, 0, 0], "N in a cycle": [0, 0, 0, 0, 0.017, 0.0087, 0], "Mo from the precursor alone": [0, 0, 0, 0, 0, 0, 0], "still_changing_in_the_last_cycle": "350 °C", "at_400_°C_where_the_cycles_give_no_growth": {"left_on_each_nm2": {"N*": 5.9}, "most_limiting_step": "None was confirmed. Making NH3* → NH2* + H* ten times faster both ways raises the growth a few cycles later from 1.4e-06 to 5.6e-06, the most of 11 tried that pile up no residue, but that gain fades. Over the last 20 of 200 more cycles the mean growth is -1.4e-07 with that haste, and -4.7e-07 without. No other step was followed so long."}}, "rev-vdW-DF2, if every adsorbate crowds every other": {"50 °C": "no growth of Mo2N; a dose converts or removes nearly all of the main solid within reach, so the amounts may depend on that assumed depth", "75 °C": "no growth of Mo2N", "100 °C": "no growth of Mo2N; a dose converts or removes nearly all of the main solid within reach, so the amounts may depend on that assumed depth", "125 to 650 °C": "no growth of Mo2N"}}, "one_simulated_cycle": {"about": "Cycle 100 of rev-vdW-DF2's simulation at 400 °C, on each nm². Only the largest amounts are given.", "doses": [{"dose": "Mo(PF3)6", "gases_given_off_less_taken_up": {"N2(g)": 0.014}, "left_after_its_purge": {"N*": 11, "F*": 1.3, "P*": 0.44}, "change_in_solids": {}}, {"dose": "NH3", "gases_given_off_less_taken_up": {"H2(g)": 0.32, "NH3(g)": -0.21, "N2(g)": 0.093}, "left_after_its_purge": {"N*": 11, "F*": 1.3, "P*": 0.44}, "change_in_solids": {}}]}, "simulated_window_up_to_400_°C": {"rev-vdW-DF2": "none", "r²SCAN+rVV10": "none", "optB88-vdW": "none", "RPBE": "none", "agreement": "No functional has one.", "rev-vdW-DF2, if every adsorbate crowds every other": "none"}}